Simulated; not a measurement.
{"formula": "Sc2ZnSn2", "space_group": "P4/mbm", "property": "orbital make-up of the electronic states", "method": {"name": "r²SCAN, with Löwdin's projections of the states", "program": "our DFT code", "known_error": "In our tests on 61 crystals, our DFT code and VASP agreed within 0.05 eV on a centre and 1 point on a share nine times in ten, but another choice of orbitals often changes a share by 10 to 60% of itself, and typically moves a centre by 0.1 eV, or by 0.3 for an early metal's d and 0.7 for a metal's p."}, "notes": ["Our DFT code projects the states on free atoms' orbitals, made orthogonal by Löwdin's method, and our own script averages over energy, so counts and shares are approximate.", "A shell's centre is the mean energy of the middle 80% of its filled states, over all its element's atoms, and its marks are the means around their 10% and 90% points. Its count includes its share of the bonds, so a formally empty shell has one too.", "In our tests against measurement (in arXiv:1505.05245 and arXiv:2007.11150), r²SCAN put the d states of Zn and Cd 1.6 to 3.2 eV too high.", "Energies are from the Fermi level, and states are counted down to −17 eV. A shell may have gaps between its marks, so its centre is a mean and needn't be a level. Weight in a distant band can pull a mark far out, and the centre too.", "Densities of states are of both spins, and are converged to about 5%, except beside narrow peaks and in dips. Those at the Fermi level are averaged over about 0.1 eV, so beside a steep edge they take in its tail.", "The rest of the states lies in shells that aren't named, such as most elements' outer s, or in no orbital, as between the atoms. Most metals' empty p shells aren't projected on, so their neighbours' counts and shares take in part of that weight.", "The d shell of Sc is wide enough to take in part of the neighbours' states, so its weight in the filled states and at the Fermi level can be too high.", "These states are calculated without spin–orbit coupling, which would split Sn 5p."], "structure": {"cell": {"a": 7.135, "c": 4.321}, "sites": [["Sc", "4g", 0.1697, 0.6697, 0], ["Zn", "2b", 0, 0, 0.5], ["Sn", "4h", 0.3608, 0.8608, 0.5]], "relaxed_in": "r²SCAN", "starting_structure": "a calculated one from the Alexandria database"}, "values": {"filled_shells": {"Sc 3d": {"electrons_per_atom": 2.0, "centre_eV": -1.75, "lower_mark_eV": -5.6, "upper_mark_eV": -0.3}, "Zn 3d": {"electrons_per_atom": 10.0, "centre_eV": -7.74, "lower_mark_eV": -8.1, "upper_mark_eV": -7.5}, "Sn 5s": {"electrons_per_atom": 1.4, "centre_eV": -8.15, "lower_mark_eV": -10.2, "upper_mark_eV": -3.8}, "Sn 5p": {"electrons_per_atom": 3.3, "centre_eV": -3.19, "lower_mark_eV": -6.6, "upper_mark_eV": -1.2}}, "states_at_the_fermi_level_per_eV_per_atom": 0.37, "mean_states_per_eV_per_atom_in_ranges_from_the_fermi_level": {"−1.5 to 0 eV": 0.49, "−0.3 to 0 eV": 0.34, "0 to 0.3 eV": 0.46, "0 to 1.5 eV": 0.81}, "shares_at_the_fermi_level_percent": {"Sc 3d": 70, "Sn 5p": 18, "Sn 5s": 1, "Zn 3d": 1, "the rest": 10}, "states_at_the_fermi_level_per_eV_per_atom_of_its_element": {"Sc 3d": 0.65, "Zn 3d": 0.01, "Sn 5s": 0.009, "Sn 5p": 0.17}}, "ground_state": {"method": "r²SCAN", "program": "our DFT code", "energy_above_hull_meV_per_atom": 129, "magnetic_order": "none"}, "notes_on_the_results": {"notes": ["Within 1.5 eV of the Fermi level the density of states, per eV and atom and averaged over about 0.1 eV, is highest (1.24) at +1.35 eV. Within 1.5 eV of the Fermi level it is lowest (0.33) at −0.15 eV."]}, "run_times": {"this_property": ["Our DFT code, r²SCAN single point with density of states (10 atoms, 200 k-points, 1,215-point k-mesh for the density of states): 29 s on 16 vCPUs (Intel Xeon)."]}}